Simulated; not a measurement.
{"formula": "Mg2Co12P7", "space_group": "P-6", "property": "plasma frequency and Fermi velocity", "method": {"name": "r²SCAN", "program": "The DFT code and BoltzTraP2 26.3.1", "known_error": "In our tests on 28 metals, its plasma frequencies missed the measured ones by 13% in the median and were mostly too high, most of all in the magnets Fe and FeSn, at 1.7 and 2.6 times the measured."}, "notes": ["BoltzTraP2 interpolated the bands from 280 irreducible k-points. The sums over the Fermi surface are at 300 K, without spin–orbit coupling. The plasma frequency is Drude's, unscreened. All electrons are taken to have one mean free path λ, which isn't calculated. Correlations that make electrons heavier are left out.", "These are the figures of the magnetic order that is given, and can change much with that order.", "The remaining notes are on the crystal's structure and ground state.", "r²SCAN can give a metal moments that are too large, or that the real one lacks, and can choose the wrong order."], "values": {"plasma_frequency_eV": 1.49, "rms_fermi_velocity_1e5_m_per_s": 1.52, "resistivity_times_mean_free_path_1e-16_ohm_m2": 36.8, "lowest_plasma_frequency_eV": 1.28, "highest_plasma_frequency_eV": 1.83, "resistivity_times_mean_free_path_along_best_axis_1e-16_ohm_m2": 22.5, "resistivity_times_mean_free_path_along_worst_axis_1e-16_ohm_m2": 53.8, "spin_polarisation_of_current_percent": 57}, "structure": {"cell": {"a": 8.862, "c": 3.467}, "sites": [["Mg", "1a", 0, 0, 0], ["Mg", "1d", "1/3", "2/3", 0.5], ["Co", "3j", 0.104, 0.396, 0], ["Co", "3j", 0.3924, 0.215, 0], ["Co", "3k", 0.0503, 0.7734, 0.5], ["Co", "3k", 0.5339, 0.0992, 0.5], ["P", "1e", "2/3", "1/3", 0], ["P", "3j", 0.079, 0.6271, 0], ["P", "3k", 0.2589, 0.0423, 0.5]], "relaxed_in": "r²SCAN", "starting_structure": "a measured one from the Crystallography Open Database"}, "ground_state": {"method": "r²SCAN", "program": "dft", "energy_above_hull_meV_per_atom": 0, "magnetic_order": "ferromagnetic"}, "notes_on_the_results": {"notes": ["The plasma frequency is 1.28 eV in the ab plane and 1.83 along c, with a root mean square of 1.49.", "The resistivity times λ is 53.8 × 10⁻¹⁶ Ω m² in the ab plane and 22.5 along c, with a harmonic mean of 36.8.", "The mean plasma frequency is 1.32 eV for the majority spin and 0.69 eV for the minority spin, which add in squares. In these sums the two spins have 0.25 and 0.16 states per eV and atom, with root-mean-square velocities of 1.73 and 1.13 × 10⁵ m/s. With one relaxation time, the current's spin polarisation is 57%, in favour of the majority spin."]}, "run_times": {"this_property": ["r²SCAN single point with band energies, 5 runs (21 atoms, 576 k-points, spin-polarised): from 39 s (bands at 42 k-points) to 2.4 min (bands at 320 k-points) on 16 vCPUs (AMD EPYC), summing to 8.7 min.", "BoltzTraP2, band interpolation and Boltzmann transport, 3 runs (21 atoms, 16 bands): from 5 s (42 irreducible k-points) to 7 s (280 irreducible k-points) on 4 vCPUs (Intel Xeon), summing to 17 s.", "Together these used 2.3 vCPU-hours."]}}